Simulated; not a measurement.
{"formula": "NaGaO2", "space_group": "Pna2_1", "property": "Raman spectrum", "method": {"name": "harmonic modes at Γ, from force constants, Born charges and Raman tensors by perturbation theory in r²SCAN, with Placzek's formula for a powder's areas at 532 nm and 300 K, off resonance", "program": "The DFT code, with our own scripts for the modes, their symmetries and their areas", "known_error": "In our tests on 40 insulators, half of 110 measured Raman lines were met within 1.4%, and nine in ten within 7%; the line of largest area was the one that is measured strongest in 8 of 10 crystals (whose spectra we took from memory), and no efficiency was set against a measured one."}, "notes": ["Strongest means of largest area. Widths aren't calculated, and a narrow line may stand taller.", "Only a few kinds of bond are examined in naming a mode's motion, so it may also stretch others.", "Stability away from Γ wasn't calculated.", "The remaining notes are on the crystal's structure and ground state.", "The gap in r²SCAN is typically 20 to 30% too narrow, by our tests."], "structure": {"cell": {"a": 5.516, "b": 7.189, "c": 5.284}, "sites": [["Na", "4a", 0.0673, 0.1225, 0], ["Ga", "4a", 0.0639, 0.6262, 0.0159], ["O", "4a", 0.0398, 0.5888, 0.3617], ["O", "4a", 0.1124, 0.1632, 0.4353]], "relaxed_in": "r²SCAN", "starting_structure": "a measured one from the Crystallography Open Database"}, "values": {"lines_allowed_by_symmetry": 45, "strongest_line_cm-1": 440, "strongest_line_percent_of_area": 70, "strongest_line_efficiency_1e-9_per_cm_per_sr": 89, "total_efficiency_1e-9_per_cm_per_sr": 130, "lines": [{"frequency_cm-1": 108, "symmetry": "A2", "area_percent_of_strongest": "<1", "kinetic_energy_and_motion": "Ga 55%, O 29%, Na 16%"}, {"frequency_cm-1": 112, "symmetry": "A1", "area_percent_of_strongest": 4, "kinetic_energy_and_motion": "Ga 51%, Na 26%, O 23%"}, {"frequency_cm-1": 120, "symmetry": "B1", "area_percent_of_strongest": "<1", "kinetic_energy_and_motion": "Ga 41%, O 31%, Na 28%"}, {"frequency_cm-1": 146, "symmetry": "A2", "area_percent_of_strongest": "<1", "kinetic_energy_and_motion": "Ga 51%, Na 27%, O 22%"}, {"frequency_cm-1": 151, "symmetry": "A1", "area_percent_of_strongest": 7, "kinetic_energy_and_motion": "Na 52%, O 24%, Ga 24%"}, {"frequency_cm-1": 163, "symmetry": "B2", "area_percent_of_strongest": "<1", "kinetic_energy_and_motion": "Ga 40%, Na 37%, O 22%"}, {"frequency_cm-1": 163, "symmetry": "A2", "area_percent_of_strongest": "<1", "kinetic_energy_and_motion": "Na 80%"}, {"frequency_cm-1": 167, "symmetry": "B1", "area_percent_of_strongest": "<1", "kinetic_energy_and_motion": "Na 48%, Ga 35%, O 17%"}, {"frequency_cm-1": 194, "symmetry": "A2", "area_percent_of_strongest": 2, "kinetic_energy_and_motion": "O 51%, Na 31%, Ga 18%"}, {"frequency_cm-1": 196, "symmetry": "A1", "area_percent_of_strongest": 2, "kinetic_energy_and_motion": "Na 75%, Ga 18%"}, {"frequency_cm-1": 202, "symmetry": "B1", "area_percent_of_strongest": "<1", "kinetic_energy_and_motion": "Na 76%, Ga 20%"}, {"frequency_cm-1": 203, "symmetry": "B2", "area_percent_of_strongest": "<1", "kinetic_energy_and_motion": "Na 96%"}, {"frequency_cm-1": 204, "symmetry": "A1", "area_percent_of_strongest": 1, "kinetic_energy_and_motion": "Na 46%, Ga 33%, O 20%"}, {"frequency_cm-1": 217, "symmetry": "A2", "area_percent_of_strongest": "<1", "kinetic_energy_and_motion": "Na 59%, Ga 25%, O 16%"}, {"frequency_cm-1": 226, "symmetry": "B2", "area_percent_of_strongest": "<1", "kinetic_energy_and_motion": "Na 53%, Ga 35%"}, {"frequency_cm-1": 227, "symmetry": "B1", "area_percent_of_strongest": "<1", "kinetic_energy_and_motion": "O 38%, Na 34%, Ga 28%"}, {"frequency_cm-1": 245, "symmetry": "B2", "area_percent_of_strongest": "<1", "kinetic_energy_and_motion": "O 49%, Na 34%, Ga 18%"}, {"frequency_cm-1": 262, "symmetry": "A1", "area_percent_of_strongest": "<1", "kinetic_energy_and_motion": "Ga 51%, Na 30%, O 19%"}, {"frequency_cm-1": 267, "symmetry": "B2", "area_percent_of_strongest": "<1", "kinetic_energy_and_motion": "Ga 61%, Na 29%"}, {"frequency_cm-1": 270, "symmetry": "A2", "area_percent_of_strongest": "<1", "kinetic_energy_and_motion": "Na 63%, O 23%"}, {"frequency_cm-1": 277, "symmetry": "B1", "area_percent_of_strongest": "<1", "kinetic_energy_and_motion": "Na 61%, Ga 27%"}, {"frequency_cm-1": 284, "symmetry": "A2", "area_percent_of_strongest": "<1", "kinetic_energy_and_motion": "Ga 67%, O 23%"}, {"frequency_cm-1": 289, "symmetry": "A1", "area_percent_of_strongest": 1, "kinetic_energy_and_motion": "O 75%"}, {"frequency_cm-1": 291, "symmetry": "A1", "area_percent_of_strongest": "<1", "kinetic_energy_and_motion": "O 58%, Na 37%"}, {"frequency_cm-1": 293, "symmetry": "B2", "area_percent_of_strongest": "<1", "kinetic_energy_and_motion": "O 63%, Na 27%"}, {"frequency_cm-1": 298, "symmetry": "B1", "area_percent_of_strongest": "<1", "kinetic_energy_and_motion": "O 69%, Na 24%"}, {"frequency_cm-1": 327, "symmetry": "A2", "area_percent_of_strongest": "<1", "kinetic_energy_and_motion": "O 86%"}, {"frequency_cm-1": 335, "symmetry": "B1", "area_percent_of_strongest": "<1", "kinetic_energy_and_motion": "O 60%, Ga 30%"}, {"frequency_cm-1": 353, "symmetry": "B2", "area_percent_of_strongest": "<1", "kinetic_energy_and_motion": "O 70%, Ga 26%"}, {"frequency_cm-1": 437, "symmetry": "A2", "area_percent_of_strongest": 1, "kinetic_energy_and_motion": "O 80%, Ga 17%"}, {"frequency_cm-1": 440, "symmetry": "A1", "area_percent_of_strongest": 100, "kinetic_energy_and_motion": "O 98%"}, {"frequency_cm-1": 452, "symmetry": "B1", "area_percent_of_strongest": 2, "kinetic_energy_and_motion": "O 80%, Ga 19%"}, {"frequency_cm-1": 469, "symmetry": "A1", "area_percent_of_strongest": 5, "kinetic_energy_and_motion": "O 69%, Ga 30%; stretches Ga–O"}, {"frequency_cm-1": 490, "symmetry": "B2", "area_percent_of_strongest": "<1", "kinetic_energy_and_motion": "O 79%, Ga 20%; stretches Ga–O"}, {"frequency_cm-1": 497, "symmetry": "B2", "area_percent_of_strongest": "<1", "kinetic_energy_and_motion": "O 75%, Ga 24%; stretches Ga–O"}, {"frequency_cm-1": 517, "symmetry": "A2", "area_percent_of_strongest": 2, "kinetic_energy_and_motion": "O 79%, Ga 21%; stretches Ga–O"}, {"frequency_cm-1": 528, "symmetry": "B1", "area_percent_of_strongest": "<1", "kinetic_energy_and_motion": "O 80%, Ga 20%; stretches Ga–O"}, {"frequency_cm-1": 651, "symmetry": "A1", "area_percent_of_strongest": 5, "kinetic_energy_and_motion": "O 90%; stretches Ga–O"}, {"frequency_cm-1": 660, "symmetry": "B1", "area_percent_of_strongest": 1, "kinetic_energy_and_motion": "O 90%; stretches Ga–O"}, {"frequency_cm-1": 670, "symmetry": "B2", "area_percent_of_strongest": "<1", "kinetic_energy_and_motion": "O 90%; stretches Ga–O"}, {"frequency_cm-1": 678, "symmetry": "A2", "area_percent_of_strongest": "<1", "kinetic_energy_and_motion": "O 90%; stretches Ga–O"}, {"frequency_cm-1": 685, "symmetry": "A1", "area_percent_of_strongest": 1, "kinetic_energy_and_motion": "O 91%; stretches Ga–O"}, {"frequency_cm-1": 737, "symmetry": "A2", "area_percent_of_strongest": 1, "kinetic_energy_and_motion": "O 93%; stretches Ga–O"}, {"frequency_cm-1": 751, "symmetry": "B2", "area_percent_of_strongest": "<1", "kinetic_energy_and_motion": "O 100%; stretches Ga–O"}, {"frequency_cm-1": 754, "symmetry": "B1", "area_percent_of_strongest": "<1", "kinetic_energy_and_motion": "O 93%; stretches Ga–O"}], "optical_modes_by_where_symmetry_allows_them": {"Raman": "12A2", "Raman and infrared": "11A1 + 11B1 + 11B2"}, "mean_electronic_permittivity": 2.9}, "ground_state": {"method": "r²SCAN", "program": "dft", "energy_above_hull_meV_per_atom": 0, "magnetic_order": "none"}, "notes_on_the_results": {"notes": ["In the vibration at 440 cm⁻¹, with the largest move of an atom taken as 0.1 Å, the first-order changes of length include +0.03 to +0.06 Å for Ga–O (1.84 to 1.85 Å long) and −0.09 to −0.05 Å for Na–O (2.28 to 2.33 Å long, and changing most at 2.28).", "For the three strongest lines, the sites with at least 15% of the kinetic energy are: O1 (59%) and O2 (39%) in the A1 line at 440 cm⁻¹; Na (52%), Ga (24%) and O1 (20%) in the A1 line at 151 cm⁻¹; O2 (45%), Ga (30%) and O1 (24%) in the A1 line at 469 cm⁻¹. An element's sites are numbered in the structure's order.", "Polar modes are given at their transverse frequencies, with only the Raman area that is scattered within about 15 cm⁻¹ of those. Their longitudinal and oblique waves scatter at other frequencies, up to 768 cm⁻¹, and are left out of the lines, the total and the shares."]}, "run_times": {"this_property": ["r²SCAN DFPT Γ-point phonons, permittivity and Born charges with their ground state (16 atoms, 48 k-points, further k-points of its own for the field's response): 1.7 min on 4 vCPUs (Intel Xeon 6975P-C).", "r²SCAN DFPT Raman tensors and χ⁽²⁾ with their ground state (16 atoms, 3×3×3 k-mesh, 100-point k-mesh for the density and further k-points of its own for the field's response): 84 s on 16 vCPUs (Intel Xeon).", "Together these used 29 vCPU-minutes."]}}